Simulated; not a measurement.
{"formula": "MgSiO3", "space_group": "P2_1/c", "property": "refractive index and optical absorption", "method": {"name": "r²SCAN by independent particles, moved to HSE06's gap, without excitons, local fields, phonons or spin–orbit coupling", "program": "dft", "known_error": "In our tests on 54 crystals with direct gaps over 1.2 eV, it missed the refractive index measured below the gap by 3% on average, while Abbe numbers were about a quarter too high, and absorption near the edge was often only half the measured."}, "notes": ["The onsets share the error of HSE06's gap. In our tests on 19 crystals other than halides to which it gave over 6 eV, HSE06 missed the measured gap, mostly an edge of absorption, by 0.65 eV on average, and was usually too narrow.", "The remaining notes are on the crystal's structure and ground state.", "The gap in r²SCAN is typically 20 to 30% too narrow, by our tests."], "values": {"refractive_index_at_long_wavelengths": 1.62, "electronic_permittivity": 2.64, "refractive_index_at_589_nm": 1.64, "birefringence_at_long_wavelengths": 0.009, "birefringence_at_589_nm": 0.009, "abbe_number": 82, "onset_of_direct_absorption_at_1_per_μm_eV": 7.09, "onset_above_band_gap_eV": 0.37, "onset_of_direct_absorption_at_10_per_μm_eV": 8.22, "direct_absorption_at_589_nm_per_μm": 0, "efficiency_of_an_ideal_solar_cell_0.5_μm_thick_by_direct_absorption_percent": 0.0}, "measured": ["Measured on MgSiO3 (Pbca): electronic permittivity 2.69 (along b, 60 K, polarised infrared reflectance).", "Measured on MgSiO3 (Pbca): electronic permittivity 2.66 (along c, 60 K, polarised infrared reflectance).", "Measured on MgSiO3 (Pbca): electronic permittivity 2.76 (along a, 60 K, polarised infrared reflectance).", "Measured: refractive index 1.654 (clinoenstatite, at 589 nm).", "Measured: refractive index 1.66 (clinoenstatite, at 589 nm).", "Measured: size of the birefringence 0.009 (clinoenstatite, single crystal, at 589 nm)."], "structure": {"cell": {"a": 9.375, "b": 8.81, "c": 5.166, "beta": 103.28}, "sites": [["Mg", "4e", 0.2441, 0.0127, 0.4574], ["Mg", "4e", 0.2489, 0.6536, 0.4652], ["Si", "4e", 0.0536, 0.1629, 0.825], ["Si", "4e", 0.4567, 0.159, 0.2527], ["O", "4e", 0.1057, 0.193, 0.1542], ["O", "4e", 0.1239, 0.6604, 0.7474], ["O", "4e", 0.1344, 0.0176, 0.7447], ["O", "4e", 0.3665, 0.6604, 0.1797], ["O", "4e", 0.3769, 0.5009, 0.6979], ["O", "4e", 0.3938, 0.2185, 0.5114]], "relaxed_in": "r²SCAN", "starting_structure": "a measured one from the Crystallography Open Database"}, "ground_state": {"method": "r²SCAN", "program": "dft", "energy_above_hull_meV_per_atom": 0, "magnetic_order": "none"}, "notes_on_the_results": {"notes": ["Every transition is moved up by 1.08 eV, which makes the least direct gap 6.72 eV, as in HSE06. That is also its band gap.", "The transition across r²SCAN's least direct gap, at Γ, is forbidden or nearly so: its Kane energy 2|p|²/m is under 0.01 eV. The first transition at that point whose mean Kane energy is 1 eV or more lies 0.11 eV higher.", "Direct absorption that is under 1 per μm, but can still matter in a thick piece, begins at the least direct gap of 6.72 eV.", "Some polarisation reaches 1 per μm at 6.87 eV, and at 7.46 eV all of them do, a spread of 0.60 eV.", "Up to 14 eV, the mean ε₂, smoothed, has a peak of 3.1 at 12.2 eV."]}, "run_times": {"this_property": ["HSE06 single point (40 atoms, 16 k-points): 58 s on 16 vCPUs (AMD EPYC).", "r²SCAN single point with independent-particle optics, 2 runs (40 atoms, 54 k-points): 14 s (1 k-point for the optics, 72 empty bands) and 4.5 min (106 empty bands) on 16 vCPUs (AMD EPYC).", "Together these used 92 vCPU-minutes."]}}